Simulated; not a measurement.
{"formula": "Pt3GeBi5", "space_group": "P31m", "property": "plasma frequency and Fermi velocity", "method": {"name": "r²SCAN+rVV10", "program": "The DFT code and BoltzTraP2 26.3.1", "known_error": "In our tests on 28 metals, its plasma frequencies missed the measured ones by 13% in the median and were mostly too high, most of all in the magnets Fe and FeSn, at 1.7 and 2.6 times the measured."}, "notes": ["BoltzTraP2 interpolated the bands from 328 irreducible k-points. The sums over the Fermi surface are at 300 K, without spin–orbit coupling. The plasma frequency is Drude's, unscreened. All electrons are taken to have one mean free path λ, which isn't calculated. Correlations that make electrons heavier are left out."], "values": {"plasma_frequency_eV": 4.5, "rms_fermi_velocity_1e5_m_per_s": 7.01, "resistivity_times_mean_free_path_1e-16_ohm_m2": 18.2, "lowest_plasma_frequency_eV": 4.36, "highest_plasma_frequency_eV": 4.76, "resistivity_times_mean_free_path_along_best_axis_1e-16_ohm_m2": 18.1, "resistivity_times_mean_free_path_along_worst_axis_1e-16_ohm_m2": 18.5}, "structure": {"cell": {"a": 6.564, "c": 5.958}, "sites": [["Pt", "3c", 0.2609, 0, 0], ["Ge", "1a", 0, 0, 0.3052], ["Bi", "2b", "1/3", "2/3", 0.2157], ["Bi", "3c", 0.6241, 0, 0.7092]], "relaxed_in": "r²SCAN+rVV10", "starting_structure": "a calculated one, made by putting other elements into a structure from the Materials Project or the Crystallography Open Database and relaxing it with the learned potential PET-OMat"}, "ground_state": {"method": "r²SCAN+rVV10", "program": "dft", "energy_above_hull_meV_per_atom": 75, "magnetic_order": "none"}, "notes_on_the_results": {"notes": ["The plasma frequency is 4.36 eV in the ab plane and 4.76 along c, with a root mean square of 4.50. On their own k-mesh, these sums have 0.39 states per eV and atom at the Fermi level.", "The resistivity times λ is 18.1 × 10⁻¹⁶ Ω m² in the ab plane and 18.5 along c, with a harmonic mean of 18.2."]}, "run_times": {"this_property": ["r²SCAN+rVV10 single point with band energies, 5 runs (9 atoms, 252 k-points): from 12 s (bands at 52 k-points) to 32 s (bands at 320 k-points) on 16 vCPUs (AMD EPYC), summing to 1.8 min.", "BoltzTraP2, band interpolation and Boltzmann transport, 3 runs (9 atoms, 4 bands): from 7 s (124 irreducible k-points) to 9 s (52 irreducible k-points) on 4 vCPUs (AMD EPYC), summing to 23 s.", "Together these used 30 vCPU-minutes."]}}